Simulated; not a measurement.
{"material": "amorphous Sc₁O₁.₂₉N₀.₁₄ on 4H-SiC", "family": "amorphous insulators on GaN and silicon carbide", "design": {"channel": "4H-SiC", "host": "Sc", "guest": null, "share": 0.4, "nitrogen": 0.1}, "what": "band alignment of amorphous Sc₁O₁.₂₉N₀.₁₄ on 4H-SiC(0001)", "method": "The line-up is the mean of 9 stacks in r²SCAN, and the insulator's edges are the median of 6 vibrating cells in dielectric-dependent PBE0. All were quenched with the learned potential PET-MAD. The channel's edges are HSE06's, with spin–orbit coupling. The code is our DFT code, but for the channel's lattice and spin–orbit shift and the permittivity, which are VASP's. The interfaces are abrupt, with no interlayer. A stack has a gap if r²SCAN gives it over 0.3 eV at its one k-point. The others are averaged in, and the barriers are unsound if they are the majority. VASP is version 6.6.1, in our patched build r9 for the channel, and our patched build r10 for the permittivity. Stacks and cells of the glass are tested by their structures, with limits of our own, and those that fail are left out of the means. A stack fails if no chain of bonds leads through its insulator, if it holds a molecule of N₂, or if it partly crystallised. A cell of the glass fails for either of the last two reasons, and also counts as partly crystallised if neighbouring cations' bond-order vectors q₆ overlap by over 0.5 on average. One with a bond between two anions is also run in r²SCAN on 2×2×2 k-points, and fails unless it has a gap of at least 0.5 eV there. Any that fail several tests are counted under only one. The method's own check against measurements was made without these tests. In 1 of the 6 cells of the glass that count, the conduction edge passes over a different number of empty levels in the snapshot than at rest, so its shift with the vibrations is partly a change of level. PET-MAD gives forces in two ways, as the gradient of its energy and by a quicker direct prediction, which needn't agree with it. The glass alone was quenched with the gradient. The stacks, and the glasses in the method's own check against measurements, were quenched with the direct forces. On average, the middles of the stacks' films are 90% as dense as the glass. The optical permittivity is from r²SCAN in VASP.", "check_against_measurements": {"summary": "Barriers for holes were compared with 18 photoemission values from three groups, mostly of simple oxides on GaN. A change of insulator within one group's values was 0.63 eV off, against 1.03 eV for predicting no change, but among the metal oxides alone it was hardly better than predicting no change. Barriers for electrons failed the same check (1.6 eV off, no better than no change), and oxynitrides, the interface's own dipole and the other properties are unchecked.", "properties": {"barrier for holes": {"bar": "missed, with an error in a change of 0.63 eV, where 0.5 was allowed and predicting no change gives 1.03", "least_change_taken_as_resolved": "0.65 eV"}}, "failed": {"barrier for electrons": "an error in a change of 1.63 eV, against a bar of 0.50 and 1.60 for predicting no change"}}, "known_limit": "Against 12 measured cases on GaN and SiC, ten of this method's conduction edges were within about 0.8 eV, as often high as low. MgO's was about 3 eV too low, and that of an oxide of Al and Ti 1.5 eV too high. So a change in the barrier for electrons between insulators was no better than predicting none.", "caveats": ["By our own rule, a cell is partly crystallised if its cations' strongest Bragg peak is over half a perfect crystal's. Glassy ones have 0.15 to 0.4 of it, and some lie between.", "The hybrid's gaps of these glasses can miss those of real films by about 2 eV either way. Silica's is 9.9 eV against a measured 8.9 (Afanas'ev and Stesmans, 2000), and MgO's barriers on GaN are 2.3 eV for holes and 0.1 for electrons, against a measured 1.2 and 2.8 (Supardan and colleagues, 2019)."], "percent_of_stacks_with_a_gap": 100.0, "channel_gap_ev": 3.137, "values": {"electron_barrier_ev": 0.236, "hole_barrier_ev": 1.465, "insulator_gap_ev": 4.838, "density_g_cm3": 3.642, "optical_permittivity": 4.44}, "standard_errors_of_sampling": {"electron_barrier_ev": 0.077, "hole_barrier_ev": 0.096, "insulator_gap_ev": 0.082, "density_g_cm3": 0.033, "optical_permittivity": 0.056}, "tests_of_the_structures": {"stacks": {"calculated": 10, "passed": 9, "partly_crystallised": 1}, "cells_of_the_glass": {"calculated": 6, "passed": 6}}, "definitions": "The barrier for holes is the channel's valence edge less the insulator's, and that for electrons is the insulator's conduction edge less the channel's. By our own rule, the glass's valence edge passes over one filled level for every 20 anions, which in oxides usually puts it 0.2 to 0.7 eV under the highest, and with nitrogen can put it further. Its conduction edge passes over up to as many empty levels that are spread over fewer than ten atoms.", "run_times": ["r²SCAN and HSE06 on the channel's crystal in our DFT code (8 atoms): 8 s on 16 vCPUs (Intel Xeon).", "melt and quench of the insulator on the channel with PET-MAD, 10 runs (279 atoms): 700 to 2,378 s each on 16 vCPUs (AMD EPYC, Intel Xeon).", "r²SCAN relaxation of the stack in our DFT code, 10 runs (375 atoms): 166 to 859 s each on 16 vCPUs (AMD EPYC, Intel Xeon).", "melt, quench and vibrations of the glass with PET-MAD, on its energy's gradient, 6 runs (107 atoms): 2,991 to 4,789 s each on 4 vCPUs (AMD EPYC).", "r²SCAN relaxation of the glass in our DFT code, 6 runs (107 atoms): 149 to 299 s each on 16 vCPUs (AMD EPYC, Intel Xeon).", "levels of the glass in our DFT code, once with HSE06 and twice with dielectric-dependent PBE0, 6 runs (107 atoms): 268 to 497 s each on 16 vCPUs (AMD EPYC, Intel Xeon)."]}